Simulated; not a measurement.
{"formula": "Na4(O2)F6", "space_group": "P-1", "property": "band gap", "method": {"name": "HSE06, without phonons or spin–orbit coupling, but for the values that name the coupling", "program": "dft", "known_error": "In our tests on 150 semiconductors to which it gave 1 to 4 eV, HSE06 missed the measured gap by 0.3 eV on average, and was up to about 1 eV too narrow in ionic ones."}, "notes": ["HSE06's band edges were sought on its k-mesh, at points where the ground state's bands lie at or near their edges, and where its own levels pointed to a narrower gap. So a place that symmetry doesn't fix is usually taken from those bands, and is only rough.", "Coordinates of k are in the reciprocal axes of the conventional cell."], "structure": {"cell": {"a": 4.509, "b": 5.692, "c": 7.313, "alpha": 112.78, "beta": 90.33, "gamma": 111.46}, "sites": [["Na", "2i", 0.0385, 0.0625, 0.2374], ["Na", "2i", 0.3188, 0.6225, 0.9119], ["O", "2i", 0.4701, 0.9055, 0.4262], ["F", "2i", 0.1558, 0.3266, 0.0624], ["F", "2i", 0.1915, 0.2612, 0.6052], ["F", "2i", 0.474, 0.9678, 0.7965]], "relaxed_in": "r²SCAN", "starting_structure": "a calculated one from the Alexandria database"}, "values": {"band_gap_eV": 1.43, "gap_type": "indirect", "valence_top_at": "Γ", "conduction_bottom_at": "zone-boundary point k = (0.5, −0.5, 0)", "least_direct_gap_eV": 1.51, "least_direct_gap_at": "near k = (0.51, −0.28, 0.05)", "band_gap_with_spin_orbit_eV": 1.43}, "ground_state": {"method": "r²SCAN", "program": "dft", "energy_above_hull_meV_per_atom": 76, "band_gap_eV": 0.52, "magnetic_order": "none"}, "notes_on_the_results": {"notes": ["Spin–orbit coupling doesn't change the gap in r²SCAN on this structure, and so is taken not to change HSE06's."]}, "run_times": {"this_property": ["HSE06 single point with band energies (12 atoms, 120 k-points, bands at 6 k-points): 35 s on 16 vCPUs (Intel Xeon).", "r²SCAN+SOC single point with band energies (12 atoms, 100 k-points, with a search for the band edges over many further k-points): 24 s on 16 vCPUs (Intel Xeon).", "Together these used 16 vCPU-minutes.", "Of these, the runs added for a study of the band edges with spin–orbit coupling (methods run: r²SCAN+SOC) used 6.4 vCPU-minutes.", "A calculation may also rest on runs that weren't added for it."]}}